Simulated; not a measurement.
{"formula": "Cs2NaBiF6", "space_group": "Fm-3m", "property": "Seebeck coefficient against doping and temperature", "of": {"carriers": "electrons"}, "method": {"name": "Boltzmann equation at a constant relaxation time, on HSE06's bands with spin–orbit coupling, as our own script fitted them to its levels and r²SCAN's", "program": "The DFT code and BoltzTraP2 26.3.1", "known_error": "In our only tests with gaps over 1 eV in r²SCAN, on three oxides and TiCoSb, whose gaps reach 2.2 eV, it fell short of all 14 measured coefficients, typically by a third."}, "notes": ["BoltzTraP2 interpolated the bands from 60 k-points that symmetry leaves distinct, and misses further points near the edges by about 1 meV.", "Each mass is that of one parabolic band with as many electrons and the same conductivity or Seebeck coefficient.", "While one sign of carrier conducts, the coefficient depends on how the relaxation time changes with energy, and not on its length. The second set of values has scattering in proportion to the density of states, which in doped crystals missed measurements by more, nearly always falling short, and sometimes had the wrong sign.", "The highest power factor is sought among the dopings of 10¹⁷ to 10²¹ per cm³ that give the coefficient the carriers' own sign, and leave the Fermi level within 0.5 eV of the gap.", "Doping only moves the Fermi level in the static crystal's bands, which is crude at 10²¹ per cm³. Phonon drag and polarons are left out, and whether the crystal can be so doped or so heated isn't calculated.", "The remaining notes are on the crystal's structure and ground state.", "Without spin–orbit coupling, the gap in r²SCAN of a compound of Pb, Bi or Po can be far wider than the real one, as it is in PbTe and Bi₂Te₃.", "With spin–orbit coupling a gap in r²SCAN is usually too narrow, so it needn't be nearer the real one than the gap without."], "values": {"net_doping_per_cm3": [1e+18, 1e+19, 1e+20, 1e+21], "seebeck_coefficient_microvolt_per_K": {"300 K": [-581, -384, -196, -62], "600 K": [-674, -476, -281, -108], "900 K": [-720, -522, -324, -135]}, "seebeck_coefficient_with_scattering_by_density_of_states_microvolt_per_K": {"300 K": [-523, -326, -144, -18], "600 K": [-611, -413, -219, -49], "900 K": [-661, -463, -266, -78]}, "conductivity_over_relaxation_time_1e18_per_ohm_m_s": {"300 K": [0.013, 0.13, 1.3, 10], "600 K": [0.011, 0.11, 1.1, 8.5], "900 K": [0.0085, 0.085, 0.83, 6.8]}, "fermi_level_above_the_conduction_band_bottom_eV": {"300 K": [-0.11, -0.05, 0.02, 0.15], "600 K": [-0.28, -0.16, -0.04, 0.13], "900 K": [-0.48, -0.3, -0.12, 0.09]}, "conductivity_mass_in_electron_masses": {"300 K": [2.2, 2.2, 2.2, 2.8], "600 K": [2.6, 2.6, 2.7, 3.3], "900 K": [3.3, 3.3, 3.4, 4.1]}, "seebeck_mass_in_electron_masses": {"300 K": [2.0, 2.0, 2.0, 2.1], "600 K": [2.0, 2.0, 2.0, 2.0], "900 K": [1.9, 1.9, 1.9, 1.8]}, "highest_power_factor_over_relaxation_time_1e10_W_per_m_K2_s": {"300 K": 5.3, "600 K": 12, "900 K": 14}, "doping_at_that_power_factor_per_cm3": {"300 K": 2e+20, "600 K": 4e+20, "900 K": 5e+20}, "seebeck_coefficient_at_that_power_factor_microvolt_per_K": {"300 K": -139, "600 K": -164, "900 K": -184}, "gap_of_these_bands_eV": 5.21}, "structure": {"cell": {"a": 9.154}, "sites": [["Cs", "8c", 0.25, 0.25, 0.25], ["Na", "4a", 0, 0, 0], ["Bi", "4b", 0.5, 0.5, 0.5], ["F", "24e", 0.2524, 0, 0]], "relaxed_in": "r²SCAN", "starting_structure": "a measured one from the Crystallography Open Database"}, "ground_state": {"method": "r²SCAN", "program": "dft", "energy_above_hull_meV_per_atom": 0, "magnetic_order": "none"}, "notes_on_the_results": {"notes": ["The bands are r²SCAN's, corrected by a fit to HSE06's own levels at 40 k-points. Near the edges the fit misses a point that is left out of it by about 1 meV, on average.", "The bands have a gap of 5.21 eV, against a gap of 4.33 eV in r²SCAN with spin–orbit coupling.", "Within 0.3 eV of their bottom, the conduction bands have minima at Γ (one valley)."]}, "run_times": {"this_property": ["r²SCAN+SOC single point with band energies, 2 runs (10 atoms, 4×4×4 k-mesh): 8 s (bands at 16 k-points) and 18 s (bands at 84 k-points) on 16 vCPUs (AMD EPYC).", "r²SCAN+SOC single point with band energies (10 atoms, 4×4×4 k-mesh, bands at 4 k-points): 16 s on 4 vCPUs (Intel Xeon).", "Gaussian-process model of a hybrid's correction to the bands, 3 runs: 1 s each on 4 vCPUs (Intel Xeon), summing to 3 s.", "HSE06+SOC single point with band energies, 2 runs (10 atoms, 3×3×3 k-mesh, light settings): 56 s (bands at 16 k-points) and 64 s (bands at 20 k-points) on 16 vCPUs (AMD EPYC).", "BoltzTraP2, band interpolation and Boltzmann transport (10 atoms, 2 bands, 60 irreducible k-points): 3 s on 4 vCPUs (Intel Xeon).", "BoltzTraP2, band interpolation and search for valleys (10 atoms, 2 bands, 60 irreducible k-points): 2 s on 4 vCPUs (Intel Xeon).", "Together these used 41 vCPU-minutes."]}}